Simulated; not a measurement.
{"material": "amorphous SiO₂/largely crystalline HfO₂ with an oxide layer of Li", "family": "dipole layers between amorphous silica and largely crystalline hafnia", "design": {"dopant": "Li", "codopant": null, "share": 50}, "added_cations_1e14_per_cm2": {"Li": 7.26}, "method": "Learned potentials made this structure. NEP89 quenched the two films, and PET-MAD relaxed them, and then, with every mass set to 25 u, melted the middle of the stack at 5000 K, held it at 3200 K for 4.5 ps, cooled it to 1400 K in 9 ps and then to 100 K, and relaxed it. r²SCAN at 500 eV (PAW, Γ point, dipole correction) then relaxed it for up to 12 steps, towards 0.12 eV/Å. Atoms tagged 0 stayed where the potentials put them, and those tagged 2 moved as one body. The undoped stacks' and crystalline oxides' values were calculated beforehand in the DFT code, with the same PAW files. A threshold shift is the vacuum step of a blank, which is the same stack with a layer of HfO₂, less this stack's.", "check_against_measurements": "This method missed its check: for six elements, differences between mean shifts were 0.32 V off, where 0.25 was allowed and predicting no change gives 0.44. That supports a large change's direction, and not its size. The other quantities are unchecked. No measured shift was compared for Li.", "limits": "There is no silicon channel, gate metal or fixed charge, and the layer was put at the interface by hand. The potentials have no explicit long-range electrostatics. PET-MAD's energies favour large dipoles more than r²SCAN's do, so it probably exaggerates differences between layers. The slab's free faces can set its gap. The melt's height is fixed by an assumed volume for each oxide, which the added thickness mostly repeats.", "note": "This is one small glass. Its step scatters from glass to glass by 0.6 to 1.2 V, depending on the layer, so only the mean of many is a prediction. A state's shares are as the DFT code divides it among the atoms, and another division would give other shares.", "zero_of_the_shifts": "The blank only adds HfO₂ to HfO₂, which should shift nothing, yet its vacuum step lies 0.26 ± 0.05 V from that of the stack with no layer, for an unknown cause. So the zero of these shifts is unsure by about that much, and those from the blank were mostly more negative than the measured ones.", "threshold_shift_of_all_cells_V": {"mean": -0.852, "standard_error": 0.079, "cells": 126, "mean_from_the_stack_with_no_layer": -0.586}, "r2SCAN": {"vacuum_step_hafnia_less_silica_eV": 0.427, "slab_gap_eV": 3.753, "highest_filled_state_shares": {"Si": 0.0, "O": 0.95, "Hf": 0.04, "Li": 0.0}, "lowest_empty_state_shares": {"Si": 0.29, "O": 0.67, "Hf": 0.0, "Li": 0.04}, "threshold_shift_V": -1.935, "largest_force_left_eV_per_angstrom": 0.789, "dopants": {"Li": {"effective_coordination_number": 3.56, "oxygen_bond_angstrom": 2.001, "share_of_its_oxygens_on_Si": 0.58, "share_of_its_oxygens_on_Hf": 0.62}}, "Si_O_Si_bridges": 43, "oxygens_on_one_Si": 11, "O_O_bonds": 0}, "structure_from_the_learned_potentials": {"cell_angstrom": [10.5, 10.5, 28.0], "elements": "Si O O O O O O Si O Si O O Si O Si Si O O O O O O O Si O Si Si Si O Si O O Si O Si O O O Si Si O O O O O O Si Si O O O O O O Si Si O O O O O Si Si O O O O Si O Si O Si O Hf Hf O Hf Hf Hf O O Hf Hf O O Hf Hf O Hf O O O O O O O Hf O Hf Hf O O O Hf O O O O O O Hf O O Hf O O O Hf O O O Hf O O O Hf O Hf O O O O O O O Hf Hf O Hf Hf O O O O O O Li Li Li Li Li Li Li O Li O", "tags": "000101010101000101100110101010011100000101101001111000110010110010111110122221212221221211212122211112212211221111111222222112211121212112212111111111111111", "positions_angstrom": [[4.192, 7.309, 6.515], [10.113, 2.678, 7.191], [5.676, 0.878, 5.393], [1.665, 4.248, 13.289], [7.445, 2.252, 6.898], [2.564, 7.138, 13.266], [2.158, 2.069, 6.669], [2.232, 8.346, 12.246], [2.629, 6.923, 6.287], [9.583, 3.382, 15.514], [1.363, 6.406, 8.615], [2.158, 5.02, 10.936], [7.486, 5.762, 8.849], [6.693, 7.176, 8.736], [5.198, 10.013, 6.212], [9.326, 0.291, 9.763], [8.448, 8.192, 6.648], [7.631, 5.429, 10.423], [7.58, 7.839, 11.653], [10.499, 6.681, 6.248], [5.989, 3.708, 5.525], [1.78, 2.387, 11.271], [2.122, 7.643, 10.765], [3.377, 1.341, 7.465], [8.589, 9.397, 13.475], [1.363, 6.176, 6.988], [7.208, 9.034, 12.674], [5.959, 2.256, 6.275], [3.458, 9.446, 12.348], [1.162, 3.162, 7.351], [6.44, 9.789, 7.233], [9.199, 6.058, 12.496], [2.499, 6.292, 9.916], [6.406, 10.259, 11.862], [8.837, 1.728, 7.496], [5.156, 6.067, 6.155], [8.263, 9.516, 9.051], [6.666, 4.734, 7.895], [5.213, 7.354, 9.353], [9.34, 5.885, 14.143], [4.788, 8.552, 5.609], [3.908, 3.239, 12.466], [4.145, 6.09, 9.84], [4.737, 2.256, 7.375], [4.728, 0.899, 13.435], [1.644, 3.34, 8.906], [6.424, 5.077, 6.301], [4.952, 9.981, 12.729], [2.272, 2.041, 17.694], [3.61, 2.466, 15.144], [9.052, 4.279, 14.26], [8.926, 6.031, 8.166], [8.643, 1.626, 9.103], [3.774, 10.405, 6.881], [4.55, 2.482, 13.81], [7.693, 6.223, 11.849], [4.245, 7.67, 8.112], [7.83, 5.786, 5.8], [5.219, 8.423, 10.486], [1.404, 4.589, 6.664], [8.43, 2.248, 15.674], [9.99, 10.042, 12.757], [8.938, 6.659, 6.655], [8.978, 0.225, 6.883], [5.802, 8.767, 13.557], [2.813, 1.052, 8.962], [8.072, 6.598, 14.886], [1.632, 1.871, 9.73], [0.407, 0.767, 9.566], [2.45, 3.757, 11.971], [5.908, 3.255, 14.172], [8.029, 9.513, 7.441], [9.714, 1.994, 18.085], [9.52, 1.446, 22.18], [4.272, 9.279, 21.08], [0.773, 7.84, 22.604], [6.021, 1.444, 22.181], [3.978, 2.97, 17.125], [9.52, 6.695, 22.179], [4.179, 9.404, 18.974], [2.522, 8.163, 20.787], [7.77, 9.282, 21.083], [2.521, 6.692, 22.176], [0.784, 4.43, 18.902], [0.768, 5.4, 22.546], [0.771, 4.029, 21.078], [7.754, 7.686, 16.728], [7.766, 5.402, 22.553], [2.711, 0.232, 18.39], [0.746, 9.712, 18.888], [7.772, 2.594, 22.607], [6.513, 5.76, 12.838], [6.021, 2.915, 20.791], [10.424, 0.752, 13.654], [7.772, 7.844, 22.607], [4.27, 7.84, 22.605], [7.77, 4.032, 21.081], [0.549, 2.818, 15.472], [6.197, 5.132, 14.786], [5.973, 10.178, 18.394], [7.704, 6.64, 18.43], [2.521, 2.912, 20.786], [4.269, 2.591, 22.605], [5.945, 5.474, 18.377], [7.766, 0.153, 22.555], [9.509, 0.193, 20.596], [4.324, 6.659, 18.415], [0.742, 9.007, 12.494], [0.773, 2.591, 22.604], [2.516, 0.188, 20.594], [2.338, 5.764, 14.934], [4.624, 1.142, 17.8], [2.241, 7.095, 16.453], [2.543, 5.742, 18.408], [9.322, 4.357, 16.848], [7.365, 1.103, 18.186], [0.34, 6.242, 14.514], [0.772, 9.279, 21.079], [9.52, 8.167, 20.792], [6.016, 0.192, 20.595], [0.768, 0.15, 22.548], [4.271, 4.03, 21.078], [2.518, 5.438, 20.594], [7.808, 9.305, 18.995], [4.215, 4.136, 18.88], [6.021, 6.692, 22.18], [6.015, 5.441, 20.593], [7.887, 2.842, 17.551], [6.247, 9.04, 16.805], [2.714, 4.616, 16.672], [4.271, 0.149, 22.551], [9.561, 9.621, 16.732], [6.022, 8.165, 20.792], [2.14, 9.878, 16.723], [9.509, 5.442, 20.594], [9.68, 5.685, 18.474], [9.322, 0.139, 18.479], [9.521, 2.916, 20.792], [2.521, 1.443, 22.178], [0.784, 8.39, 17.207], [4.271, 5.398, 22.55], [6.142, 6.39, 16.469], [7.778, 4.225, 18.998], [0.916, 6.976, 18.725], [9.267, 10.396, 11.301], [6.025, 3.856, 16.918], [9.314, 0.538, 15.24], [4.624, 7.762, 16.866], [0.716, 3.031, 17.613], [1.863, 1.44, 15.765], [6.51, 9.601, 10.07], [0.855, 5.873, 12.448], [0.681, 2.455, 13.619], [9.712, 7.074, 16.95], [4.651, 6.76, 12.917], [4.341, 5.66, 14.531]]}, "structure_after_r2SCAN": {"cell_angstrom": [10.5, 10.5, 28.0], "elements": "Si O O O O O O Si O Si O O Si O Si Si O O O O O O O Si O Si Si Si O Si O O Si O Si O O O Si Si O O O O O O Si Si O O O O O O Si Si O O O O O Si Si O O O O Si O Si O Si O Hf Hf O Hf Hf Hf O O Hf Hf O O Hf Hf O Hf O O O O O O O Hf O Hf Hf O O O Hf O O O O O O Hf O O Hf O O O Hf O O O Hf O O O Hf O Hf O O O O O O O Hf Hf O Hf Hf O O O O O O Li Li Li Li Li Li Li O Li O", "tags": "000101010101000101100110101010011100000101101001111000110010110010111110122221212221221211212122211112212211221111111222222112211121212112212111111111111111", "positions_angstrom": [[4.192, 7.309, 6.515], [10.113, 2.678, 7.191], [5.676, 0.878, 5.393], [1.518, 3.988, 13.151], [7.445, 2.252, 6.898], [2.346, 6.79, 13.243], [2.158, 2.069, 6.669], [2.131, 8.042, 12.252], [2.629, 6.923, 6.287], [9.187, 2.808, 15.223], [1.363, 6.406, 8.615], [2.172, 4.889, 10.832], [7.486, 5.762, 8.849], [6.693, 7.176, 8.736], [5.198, 10.013, 6.212], [9.335, 0.277, 9.761], [8.448, 8.192, 6.648], [7.653, 5.224, 10.335], [7.624, 7.568, 11.457], [10.499, 6.681, 6.248], [5.989, 3.708, 5.525], [1.578, 2.254, 11.203], [2.057, 7.499, 10.723], [3.377, 1.341, 7.465], [8.584, 9.134, 13.325], [1.363, 6.176, 6.988], [7.253, 8.803, 12.445], [5.959, 2.256, 6.275], [3.398, 9.032, 12.317], [1.162, 3.162, 7.351], [6.44, 9.789, 7.233], [9.11, 5.737, 12.504], [2.497, 6.202, 9.905], [6.653, 10.049, 11.608], [8.837, 1.728, 7.496], [5.156, 6.067, 6.155], [8.263, 9.516, 9.051], [6.666, 4.734, 7.895], [5.213, 7.354, 9.353], [9.094, 5.563, 14.178], [4.788, 8.552, 5.609], [3.8, 3.052, 12.183], [4.193, 6.131, 9.894], [4.737, 2.256, 7.375], [4.65, 0.61, 12.539], [1.644, 3.34, 8.906], [6.424, 5.077, 6.301], [4.959, 9.55, 12.083], [1.826, 1.089, 17.24], [3.506, 1.815, 14.62], [8.597, 3.979, 14.228], [8.926, 6.031, 8.166], [8.643, 1.626, 9.103], [3.774, 10.405, 6.881], [4.459, 2.017, 13.319], [7.66, 5.974, 11.782], [4.245, 7.67, 8.112], [7.83, 5.786, 5.8], [5.105, 8.642, 10.361], [1.404, 4.589, 6.664], [8.116, 1.578, 15.206], [10.017, 9.79, 12.734], [8.938, 6.659, 6.655], [8.978, 0.225, 6.883], [5.794, 8.49, 13.147], [2.813, 1.052, 8.962], [7.766, 6.346, 14.683], [1.564, 1.812, 9.661], [0.39, 0.689, 9.372], [2.342, 3.602, 11.832], [5.812, 2.775, 13.772], [8.029, 9.513, 7.441], [9.363, 0.934, 17.55], [9.075, 0.37, 21.884], [3.827, 8.203, 20.783], [0.328, 6.764, 22.307], [5.576, 0.368, 21.884], [3.569, 2.036, 16.712], [9.075, 5.619, 21.883], [3.695, 8.423, 18.636], [2.077, 7.087, 20.49], [7.325, 8.206, 20.786], [2.076, 5.616, 21.88], [0.382, 3.403, 18.628], [0.323, 4.324, 22.249], [0.326, 2.953, 20.781], [7.348, 6.875, 16.77], [7.321, 4.326, 22.256], [2.229, -0.684, 18.053], [0.289, 8.68, 18.594], [7.327, 1.518, 22.31], [6.356, 5.531, 12.593], [5.576, 1.839, 20.495], [10.526, 0.285, 13.831], [7.327, 6.768, 22.31], [3.825, 6.764, 22.309], [7.324, 2.956, 20.784], [0.213, 2.465, 15.231], [6.083, 4.636, 14.397], [5.482, 9.287, 18.093], [7.32, 5.626, 18.387], [2.076, 1.836, 20.489], [3.824, 1.515, 22.308], [5.612, 4.395, 18.128], [7.321, -0.923, 22.259], [9.064, -0.883, 20.299], [4.012, 5.609, 18.257], [0.637, 8.682, 12.399], [0.328, 1.515, 22.308], [2.071, -0.888, 20.298], [2.244, 5.22, 14.824], [4.14, 0.17, 17.436], [2.096, 6.357, 16.439], [2.213, 4.749, 18.192], [8.815, 3.476, 16.69], [6.976, 0.122, 17.819], [0.115, 5.877, 14.592], [0.326, 8.203, 20.782], [9.075, 7.091, 20.495], [5.571, -0.884, 20.298], [0.323, -0.926, 22.251], [3.826, 2.954, 20.782], [2.072, 4.362, 20.297], [7.348, 8.288, 18.645], [3.74, 3.082, 18.575], [5.576, 5.616, 21.883], [5.57, 4.365, 20.297], [7.46, 1.88, 17.132], [5.678, 8.019, 16.617], [2.467, 3.822, 16.336], [3.826, -0.927, 22.254], [9.02, 8.614, 16.482], [5.577, 7.089, 20.495], [1.549, 9.008, 16.411], [9.064, 4.366, 20.298], [9.287, 4.717, 18.27], [8.9, -0.826, 18.173], [9.076, 1.84, 20.495], [2.076, 0.367, 21.881], [0.358, 7.369, 16.927], [3.826, 4.322, 22.253], [6.069, 5.285, 16.292], [7.318, 3.089, 18.722], [0.537, 5.954, 18.444], [9.431, 10.428, 11.309], [5.592, 2.723, 16.73], [8.791, -0.262, 15.08], [3.943, 7.072, 17.06], [0.303, 2.138, 17.266], [0.952, 0.304, 15.569], [6.505, 9.789, 9.811], [0.633, 5.742, 12.551], [0.994, 1.988, 13.692], [9.25, 6.11, 16.797], [4.516, 6.781, 13.174], [4.197, 5.227, 14.347]]}, "run_times": ["melt and quench of 2 cells with the learned potential PET-MAD, 64 runs (156 atoms): 1,979 to 5,468 s each on 4 vCPUs (AMD EPYC, Intel Xeon).", "r²SCAN relaxation, 126 runs (156 atoms): 79 to 797 s each on 16 vCPUs (AMD EPYC, Intel Xeon).", "HSE06 single point, 4 runs (156 atoms): 360 to 636 s each on 16 vCPUs (AMD EPYC, Intel Xeon)."]}